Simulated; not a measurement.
{"material": "GaN with Mg on 8.33% of the cation sites and Hf on 8.33% of the cation sites, as a (0001) film at 0% biaxial strain", "wanted": "its permittivity, stiffness and piezoelectric constants", "series": ["GaN with 4 Mg on cation sites and 4 X on cation sites, in a cell of 48 formula units, as a film at 0% strain: the element X changes", "GaN with 4 X on cation sites and 4 Hf on cation sites, in a cell of 48 formula units, as a film at 0% strain: the element X changes", "GaN with n Mg on cation sites and n Hf on cation sites, in a cell of 48 formula units, as a film at 0% strain: the number n changes", "GaN with 4 Mg on cation sites and 4 Hf on cation sites, in a cell of 48 formula units, as a film: the strain changes"], "method": "Plane-wave PAW DFT in our DFT code, at 0 K, in a neutral periodic cell of 48 formula units, Ga40Mg4Hf4N48, with a smooth cutoff centred at 570 eV (510 in HSE06). Structures were searched with the learned potential PET-MAD, and relaxed on the forces of r²SCAN+rVV10. The cations are in one fixed quasi-random arrangement. The film is a bulk cell with no surfaces, whose plane is held at this strain from the same composition's stress-free wurtzite phase (positive is tensile). Its height is free. Values in r²SCAN, PBEsol and LDA are each relaxed again in that functional, on its own lattice. Gaps are between the last filled and the first empty level on four k-points that include Γ, after a search for lower electronic states, and HSE06's are on the r²SCAN+rVV10 structures. Optical permittivities and Born charges are by perturbation theory, on k-points that our DFT code refines. The ions' harmonic response, the stiffness and the Berry phases are by finite differences on a shifted 2×2×2 k-mesh.", "definitions": "Permittivities are relative and at fixed strain, stiffnesses are at fixed field, and piezoelectric constants are the proper ones. All are those of one domain, with no part from moving walls, hopping defects or a change of phase. Axis 3 is c, from a cation to the anion that it bonds along c, and the tensors are averaged about it. d33f = e33/C33 and e31f = e31 − e33·C13/C33 are a clamped film's, kt² = e33²/(e33² + ε₀·ε33·C33), and the sound speed is the longitudinal one at open circuit. Stiffnesses are the slopes of the stress in the strained state, and C13 is that of σ3. The effective polar frequency is that at which one vibration with all the Born charges' strength would give the ions' part of the permittivity. The shifts are means along axis 3, for a field or a strain along it, and linearity is tested only there. Coordinations are Hoppe's effective ones.", "known_errors": ["Mean errors of r²SCAN+rVV10 against measurements at room temperature, with marks that were set beforehand: undoped wurtzites' stiffness, 5% on 15 values (mark 10%); undoped wurtzites' piezoelectric constants, 17% on 6 values (mark 20%); undoped wurtzites' static permittivity, 8% on 5 values (mark 15%); d33 in wurtzite alloys other than AlScN, 57% on 4 values (mark 30%), which misses; their gain in d33, 37% on 6 changes with doping (mark 50%); wurtzites' optical permittivity, 12% on 11 values (mark 10%) and 37% on 5 changes with doping (mark 50%), which misses.", "For GaN alone, the sizes were off by these amounts: static permittivity +0 to +1% (2 values); stiffness −2 to +5% (5 values); optical permittivity +1% (1 value).", "Most alloys' measured values are films' or resonators', and laboratories differ by up to about half, so that error may not all be the method's. Strained films, GaN's piezoelectric constants and hosts other than AlN, GaN and ZnO weren't checked against measurements.", "Against denser k-meshes, in three alloys, the semilocal permittivities, stiffnesses and e33 moved by 0.2% at most, and the shears' e by under 2%.", "In 8 polar cells VASP, along our DFT code's patterns of shifts, differed on average by 12.6% in the ions' part of ε33, 1.2% in e33 and 0.3% in C33.", "In 12 nitride alloys, the standard deviation between two or three quasi-random arrangements was 0 to 8% in e33, 1 to 12% in d33f and 0 to 5% in ε33."], "phases": {"wurtzite": {"static_permittivity_33": {"r²SCAN+rVV10": 11.88, "r²SCAN": 11.95, "PBEsol": 12.68, "LDA": 12.22}, "static_permittivity_11": {"r²SCAN+rVV10": 9.87, "r²SCAN": 9.93, "PBEsol": 10.48, "LDA": 10.11}, "optical_permittivity_33": {"r²SCAN+rVV10": 5.69, "r²SCAN": 5.67, "PBEsol": 6.22, "LDA": 6.05}, "optical_permittivity_11": {"r²SCAN+rVV10": 5.5, "r²SCAN": 5.49, "PBEsol": 5.99, "LDA": 5.84}, "e33_C_per_m2": {"r²SCAN+rVV10": 1.25, "r²SCAN": 1.17, "PBEsol": 1.23, "LDA": 1.3}, "e31_C_per_m2": {"r²SCAN+rVV10": -0.5, "r²SCAN": -0.46, "PBEsol": -0.49, "LDA": -0.53}, "e15_C_per_m2": {"r²SCAN+rVV10": -0.3, "r²SCAN": -0.27, "PBEsol": -0.29, "LDA": -0.31}, "d33f_pm_per_V": {"r²SCAN+rVV10": 3.86, "r²SCAN": 3.66, "PBEsol": 4.03, "LDA": 3.99}, "e31f_C_per_m2": {"r²SCAN+rVV10": -0.91, "r²SCAN": -0.84, "PBEsol": -0.9, "LDA": -0.97}, "thickness_coupling_kt2_percent": {"r²SCAN+rVV10": 4.4, "r²SCAN": 3.9, "PBEsol": 4.2, "LDA": 4.6}, "C33_GPa": {"r²SCAN+rVV10": 323, "r²SCAN": 320, "PBEsol": 304, "LDA": 325}, "C11_GPa": {"r²SCAN+rVV10": 324, "r²SCAN": 321, "PBEsol": 305, "LDA": 324}, "C12_GPa": {"r²SCAN+rVV10": 136, "r²SCAN": 132, "PBEsol": 128, "LDA": 138}, "C13_GPa": {"r²SCAN+rVV10": 107, "r²SCAN": 103, "PBEsol": 102, "LDA": 110}, "C44_GPa": {"r²SCAN+rVV10": 86, "r²SCAN": 87, "PBEsol": 81, "LDA": 85}, "sound_speed_along_c_km_per_s": {"r²SCAN+rVV10": 7.32, "r²SCAN": 7.29, "PBEsol": 7.11, "LDA": 7.27}, "gap_eV": {"r²SCAN+rVV10": 2.27, "r²SCAN": 2.27, "PBEsol": 1.8, "LDA": 2.01, "HSE06": 3.11}, "lattice_constants_A": {"r²SCAN+rVV10": [3.229, 5.189], "r²SCAN": [3.235, 5.201], "PBEsol": [3.233, 5.2], "LDA": [3.203, 5.153]}, "what_explains_them_in_r²SCAN+rVV10": {"c_over_a": 1.607, "mean_u": 0.3806, "least_and_most_buckling_of_a_column_A": [0.46, 0.67], "volume_per_cation_site_A3": 23.42, "density_g_per_cm3": 6.31, "by_element": {"Ga": {"coordination": 4.0, "bond_A": 1.949, "bader_charge_e": 1.66, "born_charge_11_33_e": [2.66, 2.79], "shift_against_N_pm_per_MV_per_cm": 0.26, "shift_against_N_pm_per_percent_of_strain": 0.87}, "Mg": {"coordination": 4.0, "bond_A": 2.057, "bader_charge_e": 1.7, "born_charge_11_33_e": [1.87, 2.08], "shift_against_N_pm_per_MV_per_cm": 0.26, "shift_against_N_pm_per_percent_of_strain": 1.18}, "Hf": {"coordination": 4.0, "bond_A": 2.04, "bader_charge_e": 2.33, "born_charge_11_33_e": [3.5, 4.02], "shift_against_N_pm_per_MV_per_cm": 0.42, "shift_against_N_pm_per_percent_of_strain": 2.45}, "N": {"coordination": 3.9, "bond_A": 1.964, "bader_charge_e": -1.72, "born_charge_11_33_e": [-2.66, -2.83]}}, "mean_stress_in_the_plane_GPa": 0.0, "effective_polar_frequency_11_33_per_cm": [544, 486], "ions'_part_of_the_permittivity_33": {"linear": 6.19, "between fields of ±1 MV/cm": 6.19}, "with_the_ions_clamped": {"e33_C_per_m2": -0.83, "C33_GPa": 423}, "ions'_part_of_e33_C_per_m2": {"linear": 2.08, "between strains of ±0.5%": 2.07}}}}, "changes": {"from": "GaN with Mg on 8.33% of the cation sites and Hf on 8.33% of the cation sites, stress-free", "the wurtzite phase's static permittivity along c": {"r²SCAN+rVV10": 0.0, "r²SCAN": 0.0, "PBEsol": 0.0, "LDA": 0.0, "methods_agree_on_the_sign": "too close to tell"}, "the wurtzite phase's e33, in C/m²": {"r²SCAN+rVV10": 0.0, "r²SCAN": 0.0, "PBEsol": 0.0, "LDA": 0.0, "methods_agree_on_the_sign": "too close to tell"}, "the wurtzite phase's d33 with its plane clamped, in pm/V": {"r²SCAN+rVV10": 0.01, "r²SCAN": 0.0, "PBEsol": 0.0, "LDA": 0.0, "methods_agree_on_the_sign": "too close to tell"}, "the wurtzite phase's thickness coupling kt², in %": {"r²SCAN+rVV10": 0.0, "r²SCAN": 0.0, "PBEsol": 0.0, "LDA": 0.0, "methods_agree_on_the_sign": "too close to tell"}, "the wurtzite phase's C33, in GPa": {"r²SCAN+rVV10": 0, "r²SCAN": 0, "PBEsol": 0, "LDA": 0, "methods_agree_on_the_sign": "too close to tell"}}, "r²SCAN+rVV10_structure_of_the_wurtzite_phase": {"cell_A": [[9.686, 0.0, 0.0], [0.0, 11.184, 0.0], [0.0, 0.0, 10.379]], "fractional_positions": {"Ga": "0.9990 0.9993 0.9982; 0.1665 0.2468 0.9980; 0.0020 0.1622 0.2513; 0.1645 0.4084 0.2500; 0.9997 0.9988 0.5021; 0.1654 0.2445 0.5027; 0.9998 0.1659 0.7500; 0.1663 0.4135 0.7503; 0.0043 0.5018 0.9948; 0.1611 0.7549 0.9953; 0.0010 0.6714 0.2544; 0.1631 0.9238 0.2529; 0.9973 0.5005 0.5068; 0.1613 0.7578 0.5050; 0.0010 0.6684 0.7485; 0.1666 0.9191 0.7498; 0.3335 0.9996 0.9982; 0.5015 0.2490 0.9984; 0.3324 0.1670 0.2509; 0.5001 0.4046 0.2511; 0.5012 0.2426 0.5037; 0.3350 0.1627 0.7501; 0.3334 0.4939 0.9993; 0.4999 0.7552 0.9906; 0.5018 0.9283 0.2545; 0.5026 0.7581 0.5077; 0.4979 0.9187 0.7500; 0.8320 0.2460 0.9941; 0.6659 0.1600 0.2520; 0.6682 0.9983 0.5030; 0.8333 0.2453 0.5051; 0.6649 0.1659 0.7506; 0.8340 0.4167 0.7526; 0.6627 0.4987 0.9905; 0.8379 0.7532 0.9939; 0.8347 0.9233 0.2523; 0.6711 0.4989 0.5102; 0.8363 0.7529 0.5058; 0.6686 0.6689 0.7493; 0.8352 0.9178 0.7514", "Mg": "0.3326 0.0018 0.4997; 0.4999 0.4125 0.7505; 0.3315 0.6683 0.7576; 0.6670 0.0003 0.9964", "Hf": "0.3284 0.6704 0.2307; 0.3321 0.4989 0.4962; 0.8366 0.4129 0.2452; 0.6689 0.6720 0.2482", "N": "0.9991 0.0018 0.1877; 0.1637 0.2473 0.1874; 0.9984 0.1654 0.4394; 0.1548 0.4122 0.4378; 0.9992 0.0022 0.6892; 0.1657 0.2481 0.6905; 0.0000 0.1662 0.9386; 0.1665 0.4142 0.9404; 0.0088 0.5055 0.1870; 0.1539 0.7595 0.1866; 0.9989 0.6646 0.4412; 0.1578 0.9156 0.4364; 0.0002 0.4994 0.6930; 0.1596 0.7549 0.6895; 0.0009 0.6654 0.9379; 0.1655 0.9187 0.9403; 0.3317 0.0014 0.1902; 0.5022 0.2442 0.1893; 0.3323 0.1771 0.4352; 0.5119 0.4128 0.4396; 0.3313 0.9991 0.6957; 0.4997 0.2404 0.6871; 0.3333 0.1672 0.9411; 0.4980 0.4161 0.9484; 0.3329 0.4882 0.1981; 0.5023 0.7626 0.1853; 0.3328 0.6759 0.4323; 0.5082 0.9152 0.4386; 0.3246 0.4972 0.6856; 0.5065 0.7525 0.6913; 0.3304 0.6643 0.9666; 0.4924 0.9149 0.9366; 0.6689 0.9993 0.1944; 0.8342 0.2411 0.1868; 0.6695 0.1652 0.4403; 0.8343 0.4150 0.4421; 0.6693 0.9995 0.6912; 0.8340 0.2511 0.6914; 0.6665 0.1744 0.9361; 0.8355 0.4177 0.9458; 0.6601 0.4977 0.1867; 0.8418 0.7552 0.1868; 0.6688 0.6654 0.4441; 0.8345 0.9156 0.4407; 0.6749 0.5037 0.6933; 0.8350 0.7510 0.6912; 0.6680 0.6675 0.9435; 0.8415 0.9135 0.9366"}}, "run_times": ["one phase's search with PET-MAD, and its r²SCAN+rVV10 relaxations in our DFT code, 2 runs (96 atoms): 146 to 188 s each on 8 vCPUs (AMD EPYC).", "one phase's r²SCAN+rVV10 relaxations in our DFT code as a clamped film, with starts and steps from PET-MAD (96 atoms): 127 s on 8 vCPUs (Intel Xeon).", "r²SCAN+rVV10 relaxations and responses to fields and strains, for 1 phase, in our DFT code (96 atoms): 129 s on one H100.", "the phases relaxed again in r²SCAN, in our DFT code, with steps from PET-MAD (96 atoms): 234 s on 8 vCPUs (Intel Xeon).", "r²SCAN relaxations and responses to fields and strains, for 1 phase, in our DFT code (96 atoms): 89 s on one H100.", "the phases relaxed again in PBEsol, in our DFT code, with steps from PET-MAD (96 atoms): 188 s on 8 vCPUs (Intel Xeon).", "PBEsol relaxations and responses to fields and strains, for 1 phase, in our DFT code (96 atoms): 76 s on one H100.", "the phases relaxed again in LDA, in our DFT code, with steps from PET-MAD (96 atoms): 210 s on 8 vCPUs (Intel Xeon).", "LDA relaxations and responses to fields and strains, for 1 phase, in our DFT code (96 atoms): 68 s on one H100.", "HSE06 single points in our DFT code, with a search for lower electronic states (96 atoms): 13 s on one H100."]}